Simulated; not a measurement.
{"series": "The ions of RhHₙF, in the gas", "what_changes": "the number of H ligands, n", "about": "These values are gathered from the members' own records, and the series may have further members that aren't given here. A pair of members is compared in the methods that have both. The methods disagree on it if two put it in opposite orders, each by more than any stated margin, and it's otherwise too close to tell if one is within that margin. Signs are counted likewise. A percentage is null where the mean size is within the margin. Agreement between methods doesn't show that they're right.", "quantities": [{"quantity": "the vertical ionisation energy, in eV", "methods_and_checks": ["Single points in PySCF, in a triple-zeta basis with diffuse functions (quadruple zeta for CCSD(T)), on ωB97X-D3(BJ) structures, with a shared spin–orbit shift and, unless the value is vertical, zero-point energy. A member may never have been made. The check that follows covers only the members that are marked as within it. On 24 measured vertical ionisation energies of transition metals' compounds (d⁰ and d¹⁰ halides and oxides, metallocenes and two carbonyls), ωB97M-V is off by a mean of 0.22 eV (2.3%), which passes the limit of 5% that was set beforehand, as do its trends."], "members": [{"member": "RhF", "note": "In r²SCAN-D4, RhF slid away from the electronic state that it started in.", "ωB97M-V": 9.29, "PBE0-D3(BJ)": 9.19, "r²SCAN-D4": 9.09, "B2GP-PLYP-D3(BJ)": 9.28, "CCSD(T)": 9.23}, {"member": "RhH2F", "note": "One start of RhH2F rearranged or fell apart, and ended 0.2 eV lower in the search's def2-SVP. The values are for the intact form.", "ωB97M-V": 10.07, "PBE0-D3(BJ)": 9.95, "r²SCAN-D4": 9.82, "B2GP-PLYP-D3(BJ)": 10.05, "CCSD(T)": 10.03}], "agreement": {"margin": 0.05, "all methods": {"on_each_member's_sign": {"agree": 2, "disagree": 0}, "on_each_pair's_order": {"agree": 1, "disagree": 0}}, "PBE0-D3(BJ) against ωB97M-V": {"on_each_member's_sign": {"agree": 2, "disagree": 0}, "on_each_pair's_order": {"agree": 1, "disagree": 0}, "mean_difference": -0.11, "mean_absolute_difference_as_percent_of_the_mean_size": 1.1, "mean_absolute_difference_in_changes_between_members_as_percent_of_their_mean_size": 2.6}, "r²SCAN-D4 against ωB97M-V": {"on_each_member's_sign": {"agree": 2, "disagree": 0}, "on_each_pair's_order": {"agree": 1, "disagree": 0}, "mean_difference": -0.225, "mean_absolute_difference_as_percent_of_the_mean_size": 2.3, "mean_absolute_difference_in_changes_between_members_as_percent_of_their_mean_size": 6.4}, "B2GP-PLYP-D3(BJ) against ωB97M-V": {"on_each_member's_sign": {"agree": 2, "disagree": 0}, "on_each_pair's_order": {"agree": 1, "disagree": 0}, "mean_difference": -0.015, "mean_absolute_difference_as_percent_of_the_mean_size": 0.2, "mean_absolute_difference_in_changes_between_members_as_percent_of_their_mean_size": 1.3}, "CCSD(T) against ωB97M-V": {"on_each_member's_sign": {"agree": 2, "disagree": 0}, "on_each_pair's_order": {"agree": 1, "disagree": 0}, "mean_difference": -0.05, "mean_absolute_difference_as_percent_of_the_mean_size": 0.5, "mean_absolute_difference_in_changes_between_members_as_percent_of_their_mean_size": 2.6}}}, {"quantity": "the adiabatic ionisation energy, in eV", "methods_and_checks": ["Single points in PySCF, in a triple-zeta basis with diffuse functions (quadruple zeta for CCSD(T)), on ωB97X-D3(BJ) structures, with a shared spin–orbit shift and, unless the value is vertical, zero-point energy. A member may never have been made. Each ion has the lowest form that any start reached. Other isomers weren't searched for, and may lie lower. The check that follows covers only the members that are marked as within it. On 23 measured adiabatic ionisation energies of transition metals' compounds (small oxides, carbonyls, Cp compounds and three monofluorides), ωB97M-V is off by a mean of 0.22 eV (2.9%), which passes the limit of 5% that was set beforehand, as do its trends."], "members": [{"member": "RhF", "note": "In r²SCAN-D4, RhF slid away from the electronic state that it started in.", "ωB97M-V": 9.17, "PBE0-D3(BJ)": 9.06, "r²SCAN-D4": 9.01, "B2GP-PLYP-D3(BJ)": 9.16, "CCSD(T)": 9.11}, {"member": "RhH2F", "note": "RhH2F⁺ has 1 new H–H contact at a bonding distance (0.79 Å). So this value isn't comparable with an intact ion's. One start of RhH2F rearranged or fell apart, and ended 0.2 eV lower in the search's def2-SVP. The values are for the intact form. The doublet of RhH2F⁺ lies too close to its quartet to be sure of its spin.", "ωB97M-V": 9.3, "PBE0-D3(BJ)": 9.26, "r²SCAN-D4": 9.43, "B2GP-PLYP-D3(BJ)": 9.38, "CCSD(T)": 9.47}], "agreement": {"margin": 0.05, "all methods": {"on_each_member's_sign": {"agree": 2, "disagree": 0}, "on_each_pair's_order": {"agree": 1, "disagree": 0}}, "PBE0-D3(BJ) against ωB97M-V": {"on_each_member's_sign": {"agree": 2, "disagree": 0}, "on_each_pair's_order": {"agree": 1, "disagree": 0}, "mean_difference": -0.075, "mean_absolute_difference_as_percent_of_the_mean_size": 0.8, "mean_absolute_difference_in_changes_between_members_as_percent_of_their_mean_size": 53.8}, "r²SCAN-D4 against ωB97M-V": {"on_each_member's_sign": {"agree": 2, "disagree": 0}, "on_each_pair's_order": {"agree": 1, "disagree": 0}, "mean_difference": -0.015, "mean_absolute_difference_as_percent_of_the_mean_size": 1.6, "mean_absolute_difference_in_changes_between_members_as_percent_of_their_mean_size": 223.1}, "B2GP-PLYP-D3(BJ) against ωB97M-V": {"on_each_member's_sign": {"agree": 2, "disagree": 0}, "on_each_pair's_order": {"agree": 1, "disagree": 0}, "mean_difference": 0.035, "mean_absolute_difference_as_percent_of_the_mean_size": 0.5, "mean_absolute_difference_in_changes_between_members_as_percent_of_their_mean_size": 69.2}, "CCSD(T) against ωB97M-V": {"on_each_member's_sign": {"agree": 2, "disagree": 0}, "on_each_pair's_order": {"agree": 1, "disagree": 0}, "mean_difference": 0.055, "mean_absolute_difference_as_percent_of_the_mean_size": 1.2, "mean_absolute_difference_in_changes_between_members_as_percent_of_their_mean_size": 176.9}}}, {"quantity": "the adiabatic electron affinity, in eV", "methods_and_checks": ["Single points in PySCF, in a triple-zeta basis with diffuse functions (quadruple zeta for CCSD(T)), on ωB97X-D3(BJ) structures, with a shared spin–orbit shift and, unless the value is vertical, zero-point energy. A member may never have been made. Each ion has the lowest form that any start reached. Other isomers weren't searched for, and may lie lower. The check that follows covers only the members that are marked as within it. On 36 measured adiabatic electron affinities of transition metals' compounds (mostly oxides and carbonyls, with only two halides), ωB97M-V is off by a mean of 0.20 eV (9.8%), which passes the limit of 12% that was set beforehand, as do its trends."], "members": [{"member": "RhF", "note": "The methods disagree on the spin of RhF⁻: the doublet is lower in ωB97M-V, by up to 0.05 eV. The relaxed RhF⁻ is taken as the quartet in every method. In r²SCAN-D4, RhF slid away from the electronic state that it started in. Its own record has more doubts.", "ωB97M-V": 1.08, "PBE0-D3(BJ)": 1.28, "r²SCAN-D4": 1.43, "B2GP-PLYP-D3(BJ)": 1.27, "CCSD(T)": 1.35}, {"member": "RhH2F", "note": "One start of RhH2F rearranged or fell apart, and ended 0.2 eV lower in the search's def2-SVP. The values are for the intact form.", "ωB97M-V": 2.21, "PBE0-D3(BJ)": 2.2, "r²SCAN-D4": 2.15, "B2GP-PLYP-D3(BJ)": 2.27, "CCSD(T)": 2.26}], "agreement": {"margin": 0.05, "all methods": {"on_each_member's_sign": {"agree": 2, "disagree": 0}, "on_each_pair's_order": {"agree": 1, "disagree": 0}}, "PBE0-D3(BJ) against ωB97M-V": {"on_each_member's_sign": {"agree": 2, "disagree": 0}, "on_each_pair's_order": {"agree": 1, "disagree": 0}, "mean_difference": 0.095, "mean_absolute_difference_as_percent_of_the_mean_size": 6.4, "mean_absolute_difference_in_changes_between_members_as_percent_of_their_mean_size": 18.6}, "r²SCAN-D4 against ωB97M-V": {"on_each_member's_sign": {"agree": 2, "disagree": 0}, "on_each_pair's_order": {"agree": 1, "disagree": 0}, "mean_difference": 0.145, "mean_absolute_difference_as_percent_of_the_mean_size": 12.5, "mean_absolute_difference_in_changes_between_members_as_percent_of_their_mean_size": 36.3}, "B2GP-PLYP-D3(BJ) against ωB97M-V": {"on_each_member's_sign": {"agree": 2, "disagree": 0}, "on_each_pair's_order": {"agree": 1, "disagree": 0}, "mean_difference": 0.125, "mean_absolute_difference_as_percent_of_the_mean_size": 7.6, "mean_absolute_difference_in_changes_between_members_as_percent_of_their_mean_size": 11.5}, "CCSD(T) against ωB97M-V": {"on_each_member's_sign": {"agree": 2, "disagree": 0}, "on_each_pair's_order": {"agree": 1, "disagree": 0}, "mean_difference": 0.16, "mean_absolute_difference_as_percent_of_the_mean_size": 9.7, "mean_absolute_difference_in_changes_between_members_as_percent_of_their_mean_size": 19.5}}}, {"quantity": "the peak of the total cross section for ionisation by electrons, in Å²", "methods_and_checks": ["The binary-encounter-Bethe (BEB) model, on PySCF's Hartree–Fock orbitals with its threshold moved to DFT's ionisation energy, or on G₀W₀'s levels from ωB97X-D3(BJ). Both have core potentials beyond Ne. On 1 measured peak cross section of a transition metal's compound, BEB on Hartree–Fock's levels is off by 0.30 Å² (2.0%), but that is too few to judge."], "members": [{"member": "RhF", "note": "In r²SCAN-D4, RhF slid away from the electronic state that it started in.", "BEB on Hartree–Fock's levels": 7.03, "BEB on G₀W₀'s levels": 8.26}, {"member": "RhH2F", "note": "One start of RhH2F rearranged or fell apart, and ended 0.2 eV lower in the search's def2-SVP. The values are for the intact form.", "BEB on Hartree–Fock's levels": 7.02, "BEB on G₀W₀'s levels": 8.36}], "agreement": {"BEB on G₀W₀'s levels against BEB on Hartree–Fock's levels": {"on_each_member's_sign": {"agree": 2, "disagree": 0}, "on_each_pair's_order": {"agree": 0, "disagree": 1}, "mean_difference": 1.28, "mean_absolute_difference_as_percent_of_the_mean_size": 18.3, "mean_absolute_difference_in_changes_between_members_as_percent_of_their_mean_size": 1100.0}}}, {"quantity": "the mean static electronic polarisability, in Å³", "methods_and_checks": ["ωB97M-V without its VV10 term, in PySCF, with all electrons in x2c-TZVPPall and diffuse functions. The polarisability is the electronic part alone, from the dipole in small static fields. The check that follows covers only the members that are marked as within it. On 16 measured polarisabilities (of hydrides, halides, three metallocenes and OsO4), ωB97M-V is off by a mean of 0.31 Å³ (3.6%), which passes the limit of 6% that was set beforehand, as do its trends."], "members": [{"member": "RhF", "note": "In r²SCAN-D4, RhF slid away from the electronic state that it started in.", "ωB97M-V": 4.32}, {"member": "RhH2F", "note": "One start of RhH2F rearranged or fell apart, and ended 0.2 eV lower in the search's def2-SVP. The values are for the intact form.", "ωB97M-V": 5.26}]}]}